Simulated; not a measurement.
{"property": "formation energy and charge levels of a defect in a 2D semiconductor or insulator", "host": "monolayer WS₂ (2H) under 2% biaxial tension", "formula": "WS2", "defect": "Ru on a site of W", "symbol": "Ru_W", "series": ["Atoms on a site of W, in monolayer WS₂ under 2% biaxial tension, with what is put in changing", "Ru_W in monolayer WS₂, with the biaxial strain changing"], "method": "Plane-wave PAW DFT in our DFT code, on a free-standing monolayer that repeats only in its plane, with no symmetry and no vibrations. r²SCAN+rVV10 made 78 rough relaxations in a cell of 48 sites at one k-point, from different sites, remade bonds, random moves and net spins, and from the lowest neutral shapes among 120 relaxations in a learned potential. The search had no starts from the learned potential PET-MAD. In 3,051 other cases its starts gave a neutral form over 0.1 eV (4% of a typical gap) below the other first starts' in 1.0%, and such a form of another defect in 2.4%. That test covered only neutral states. r²SCAN+rVV10 relaxed the lowest few at each charge in the main cell of 108 sites at Γ, and HSE06, which has no dispersion here, relaxed the lowest few of those, and each charge's shape at the next. r²SCAN+rVV10 also tried HSE06's lowest. rev-vdW-DF2 relaxed only r²SCAN+rVV10's lowest, or failing that HSE06's. Each of these three functionals has its own lattice, which is strained and held. Forces were brought under 0.025 eV/Å. The charges from −2 to +2 were tried. The screened hybrid is a single point on HSE06's structure. It is r²SCAN with a share of exact exchange that follows the sheet's calculated screening, from 6% at short range to 100% at long range. Spin–orbit coupling is only in the values that name it, which are single points with any moment along the normal. Each listed charge's lowest state in the main cell was tested by our DFT code's search for lower electronic states. A charged cell is corrected to a lone defect by our own form of the dielectric-slab correction (after Komsa and others, Phys. Rev. X 4, 031044), with r²SCAN+rVV10's static polarisabilities and the far atoms' potentials.", "lab_check_and_known_error": "This kind missed its lab check for levels, sites and ionisation energies, and passed it for the type of doping. The levels were measured by tunnelling in Mo and W dichalcogenides on substrates, while these sheets are free, and are themselves uncertain by 0.1 to 0.35 eV. With spin–orbit shifts added, HSE06's one-electron levels missed 21 measured depths by 0.30 eV on average (14% of the gap, against a mark of 10%), mostly by being shallower, and ordered 87% of clearly different pairs rightly. Its charge transition levels missed 12 by 0.29 eV (15%), the screened hybrid's by 0.27 (14%), and both ordered only 55% rightly. HSE06 had the measured type of doping in 24 of 26 cases, and the site, shape or spin in 10 of 14, some of them measured on thicker crystals, and two hosts' ionisation energies missed by 3% on average. Before doubtful measurements were set aside those were 25 of 29, 10 of 15 and, for three hosts, 6%. No formation energy was checked against a measurement. In r²SCAN+rVV10, and mostly in Mo and W dichalcogenides, a cell about twice as large moved formation energies and levels by 0.02 eV on average (under 1% of the mean energy or gap), though a shallow carrier's can move by 0.2. In that functional VASP repeated 49 formation energies to 0.02 eV on average (0.7% of their mean size), and 99 levels to under 0.01 eV (0.3% of the gap). In 59 cases from across this kind, a search with three times the starts found an HSE06 state that was over 0.1 eV lower (4% of a typical gap) at 10 of 195 charges, by up to 0.85 eV, though at none in a Mo or W dichalcogenide.", "definitions": "A defect counts as named while its guests stay near their sites and no other atom leaves its own by most of a bond. Other defects of the same atoms, such as swaps, weren't searched in full. Charge transition levels are thermodynamic, between the lowest shapes and spins found at each charge, and include the weakly screened energy of charging a sheet in vacuum. Of the band gaps, only the screened hybrid's and G₀W₀'s have that energy too, so a level just beyond another method's edge (a negative depth) can be inside a free sheet's gap. The screened hybrid's depths can be a few tenths of an eV too large, as its gap is mostly wider than G₀W₀'s and lacks spin–orbit coupling. A substrate or a dielectric would narrow the gap, and make donors and acceptors shallower. A carrier spreads over the cell if its mean weight on the outer half of the atoms is over 60% of that on all. A charge that is only such a carrier isn't counted, and a method that doesn't hold a charge has no value for its levels. A defect that is positive at mid-gap acts as a donor, and one that is negative as an acceptor, while a neutral one may still be a deep trap. There two charges are given where a level lies within 0.1 eV, and a neutral defect's spread carrier counts as given up. The screening length is 2π times the in-plane polarisability. One-electron levels are Kohn–Sham eigenvalues above that method's valence band, aligned by the far atoms with no charge correction. They're among the ten bands on either side of the last filled one, less those that spread over the cell. Without spin or spin–orbit coupling each holds two electrons. HSE06's solid reservoirs have r²SCAN+rVV10's cells, which are scaled to its own minimum unless they hold layers, chains or molecules. In a limit that is rich in one of the host's elements, the monolayer sets the other's, and no further compound is considered. A method in which the monolayer is unstable against its elements has no such limits. Heights count from the bent sheet, and nearest atoms are in Å from the defect's middle, with z along the normal. Moments are Hirshfeld's. A small v is a vacancy.", "notes": ["HSE06 suits metals poorly, so its formation energies that rest on metallic Ru are less sure, though the levels don't rest on that. In HSE06, r²SCAN+rVV10 and rev-vdW-DF2 that metal has a cohesion of about 5.3, 6.7 and 7.2 eV an atom.", "In HSE06 the level to the charge -2 lies well inside the conduction band, and isn't listed.", "In HSE06 the charge -1 is stable over less than 0.15 eV, which is within the method's error."], "host_values": {"lattice_constants_Å": {"HSE06": [3.222], "r²SCAN+rVV10": [3.233], "rev-vdW-DF2": [3.237]}, "bonds_in_HSE06_Å": {"W–S": [2.41]}, "band_gap_eV": {"HSE06": 1.87, "screened hybrid": 2.42, "r²SCAN+rVV10": 1.47, "rev-vdW-DF2": 1.45, "r²SCAN+rVV10 with spin–orbit coupling": 1.43}, "valence_band_from_the_vacuum_eV": {"HSE06": -6.02, "screened hybrid": -6.32, "r²SCAN+rVV10": -5.82, "rev-vdW-DF2": -5.87, "r²SCAN+rVV10 with spin–orbit coupling": -5.79}, "static_screening_length_in_r²SCAN+rVV10_Å": 39.2, "formation_energy_eV_per_formula_unit": {"HSE06": -2.7, "r²SCAN+rVV10": -2.51, "rev-vdW-DF2": -2.45}}, "formation_energy_when_neutral_eV": {"from hcp Ru and bcc W": {"HSE06": 2.63, "r²SCAN+rVV10": 2.79, "rev-vdW-DF2": 2.75}, "on the two limits": "They are lower bounds, since a guest's own compounds with the host's elements may form first, which can raise them by several eV.", "W-rich, with Ru from hcp Ru": {"HSE06": 2.63, "r²SCAN+rVV10": 2.79, "rev-vdW-DF2": 2.75}, "S-rich, with Ru from hcp Ru": {"HSE06": -0.07, "r²SCAN+rVV10": 0.28, "rev-vdW-DF2": 0.3}}, "charge_with_the_Fermi_level_at_mid_gap": {"HSE06": "0", "screened hybrid": "0", "r²SCAN+rVV10": "0", "rev-vdW-DF2": "0"}, "charges_stable_within_the_gap": {"HSE06": [1, 0, -1], "screened hybrid": [1, 0, -1]}, "charge_transition_levels": [{"transition": "(+2/+1)", "from_the_vacuum_eV": {"HSE06": -6.34, "screened hybrid": -6.33, "r²SCAN+rVV10": -6.3, "rev-vdW-DF2": -6.3, "r²SCAN+rVV10 with spin–orbit coupling": -6.29}, "above_the_valence_band_eV": {"HSE06": -0.32, "screened hybrid": -0.01, "r²SCAN+rVV10": -0.49, "rev-vdW-DF2": -0.44, "r²SCAN+rVV10 with spin–orbit coupling": -0.5}, "below_the_conduction_band_eV": {"HSE06": 2.19, "screened hybrid": 2.43, "r²SCAN+rVV10": 1.96, "rev-vdW-DF2": 1.89, "r²SCAN+rVV10 with spin–orbit coupling": 1.93}}, {"transition": "(+1/0)", "from_the_vacuum_eV": {"HSE06": -5.43, "screened hybrid": -5.38, "r²SCAN+rVV10": -5.37, "rev-vdW-DF2": -5.46, "r²SCAN+rVV10 with spin–orbit coupling": -5.37}, "above_the_valence_band_eV": {"HSE06": 0.6, "screened hybrid": 0.94, "r²SCAN+rVV10": 0.44, "rev-vdW-DF2": 0.4, "r²SCAN+rVV10 with spin–orbit coupling": 0.42}, "below_the_conduction_band_eV": {"HSE06": 1.28, "screened hybrid": 1.48, "r²SCAN+rVV10": 1.03, "rev-vdW-DF2": 1.05, "r²SCAN+rVV10 with spin–orbit coupling": 1.0}}, {"transition": "(0/-1)", "from_the_vacuum_eV": {"HSE06": -4.17, "screened hybrid": -4.2, "r²SCAN+rVV10": -4.25, "rev-vdW-DF2": -4.27, "r²SCAN+rVV10 with spin–orbit coupling": -4.25}, "above_the_valence_band_eV": {"HSE06": 1.85, "screened hybrid": 2.12, "r²SCAN+rVV10": 1.57, "rev-vdW-DF2": 1.59, "r²SCAN+rVV10 with spin–orbit coupling": 1.54}, "below_the_conduction_band_eV": {"HSE06": 0.02, "screened hybrid": 0.3, "r²SCAN+rVV10": -0.1, "rev-vdW-DF2": -0.14, "r²SCAN+rVV10 with spin–orbit coupling": -0.11}}], "agreement_of_the_methods": "HSE06, r²SCAN+rVV10 and rev-vdW-DF2 agree on the sign of the formation energy from the elements, and span 0.16 eV, or 6% of the largest. HSE06, screened hybrid, r²SCAN+rVV10 and rev-vdW-DF2 agree on its charge at mid-gap. From the vacuum, the 4 functionals' (+2/+1) levels span 0.04 eV, or 2% of HSE06's gap. From the vacuum, the 4 functionals' (+1/0) levels span 0.09 eV, or 5% of HSE06's gap. From the vacuum, the 4 functionals' (0/-1) levels span 0.10 eV, or 5% of HSE06's gap.", "states": [{"charge": 2, "method": "HSE06", "net_spin_μB": 0, "structure": "One Ru lies on a site of W, with 6 S at 2.39 Å and 6 W at 3.24 Å.", "Bader_charges_e": ["Ru +0.55"], "one_electron_levels_in_the_gap_eV": {"HSE06": ["1.17: empty, 59% on W, 28% on S, 13% on Ru", "1.25 (×2): empty, 41% on W, 36% on S, 24% on Ru"], "r²SCAN+rVV10 with spin–orbit coupling": ["0.71 (×4): empty", "0.84 (×2): empty", "1.28 (×4): empty", "1.35 (×2): empty"]}, "charge_correction_eV": 2.98, "nearest_atoms": ["Ru 0.00 0.00 0.00", "S -1.60 -0.92 1.51", "S -1.60 -0.92 -1.51", "S 0.00 1.85 1.51", "S 0.00 1.85 -1.51", "S 1.60 -0.93 1.51", "S 1.60 -0.93 -1.51", "W -1.63 -2.79 0.00", "W -1.61 2.81 0.00", "W 3.23 -0.02 0.00", "W 1.60 2.81 0.00", "W -3.24 -0.02 0.00", "W 1.63 -2.79 0.00"]}, {"charge": 1, "method": "HSE06", "net_spin_μB": 1, "structure": "One Ru lies 0.17 Å sideways from a site of W, with 6 S at 2.35 (×2) and 2.40 (×4) Å and 6 W at 3.11 (×2), 3.21 (×2) and 3.43 (×2) Å.", "largest_moments_μB": ["W 0.30", "W 0.30", "Ru 0.23"], "Bader_charges_e": ["Ru +0.58"], "one_electron_levels_in_the_gap_eV": {"HSE06": ["0.29: up, filled, 51% on W, 34% on S, 15% on Ru", "1.47: up, empty, 55% on W, 29% on S, 16% on Ru", "1.64: up, empty, 52% on W, 32% on S, 17% on Ru", "1.37: down, empty, 58% on W, 29% on S, 13% on Ru", "1.54: down, empty, 48% on W, 31% on S, 21% on Ru", "1.74: down, empty, 53% on W, 31% on S, 16% on Ru"], "r²SCAN+rVV10 with spin–orbit coupling": ["0.39: filled", "0.93: empty", "0.99: empty", "1.04: empty", "1.14: empty", "1.23: empty", "1.35: empty"]}, "charge_correction_eV": 0.75, "nearest_atoms": ["Ru 0.00 0.00 0.00", "S -0.17 1.88 1.48", "S -1.72 -0.79 1.48", "S -0.17 1.88 -1.48", "S -1.72 -0.79 -1.48", "S 1.54 -0.89 1.54", "S 1.54 -0.89 -1.54", "W 1.52 -2.71 0.00", "W 3.11 0.05 0.00", "W 1.45 2.87 0.00", "W -1.76 -2.68 0.00", "W -1.81 2.91 0.00", "W -3.42 0.12 0.00"]}, {"charge": 0, "method": "HSE06", "net_spin_μB": 0, "structure": "One Ru lies 0.30 Å sideways from a site of W, with 6 S at 2.32 (×2) and 2.40 (×4) Å and 6 W at 3.02 (×2), 3.19 (×2) and 3.57 (×2) Å.", "Bader_charges_e": ["Ru +0.57"], "one_electron_levels_in_the_gap_eV": {"HSE06": ["0.54: filled, 56% on W, 32% on S, 11% on Ru", "1.68: empty, 60% on W, 26% on S, 15% on Ru"], "r²SCAN+rVV10 with spin–orbit coupling": ["0.63 (×2): filled", "1.21 (×2): empty"]}, "nearest_atoms": ["Ru 0.00 0.00 0.00", "S 1.80 -0.67 1.45", "S 0.32 1.89 1.45", "S 0.32 1.89 -1.45", "S 1.80 -0.67 -1.45", "S -1.49 -0.86 1.56", "S -1.49 -0.86 -1.57", "W -3.02 0.09 0.00", "W -1.43 -2.66 0.00", "W -1.32 2.91 0.00", "W 1.86 -2.60 0.00", "W 3.56 0.25 0.00", "W 2.00 2.96 0.00"], "next_states_found": [{"higher_by_eV": {"HSE06": 0.2}, "net_spin_μB": 2, "structure": "One Ru lies 0.15 Å sideways from a site of W, with 6 S at 2.37 (×4) and 2.40 (×2) Å and 6 W at 3.10 (×2), 3.30 (×2) and 3.39 (×2) Å."}, {"higher_by_eV": {"HSE06": 0.26}, "net_spin_μB": 0, "structure": "One Ru lies 0.16 Å sideways from a site of W, with 6 S at 2.37 (×4) and 2.41 (×2) Å and 6 W at 3.10 (×2), 3.30 (×2) and 3.40 (×2) Å. Its moments are opposed (a broken-symmetry state), so this isn't a true gap between multiplets."}]}, {"charge": -1, "method": "HSE06", "net_spin_μB": 1, "structure": "One Ru lies 0.28 Å sideways from a site of W, with 6 S at 2.34 (×2), 2.38 (×2) and 2.40 (×2) Å and 6 W at 3.00, 3.08, 3.16, 3.33, 3.53 and 3.57 Å.", "largest_moments_μB": ["W 0.32", "Ru 0.28", "W 0.07", "S 0.05", "S 0.05"], "Bader_charges_e": ["Ru +0.61"], "one_electron_levels_in_the_gap_eV": {"HSE06": ["0.73: up, filled, 53% on W, 33% on S, 14% on Ru", "1.22: up, filled, 55% on W, 29% on S, 16% on Ru", "0.78: down, filled, 53% on W, 32% on S, 15% on Ru"], "r²SCAN+rVV10 with spin–orbit coupling": ["0.79: filled", "0.84: filled", "1.13: filled"]}, "charge_correction_eV": 0.74, "nearest_atoms": ["Ru 0.00 0.00 0.00", "S 1.78 -0.76 1.43", "S 1.78 -0.76 -1.43", "S 0.32 1.86 1.45", "S 0.32 1.86 -1.45", "S -1.46 -0.93 1.57", "S -1.47 -0.93 -1.57", "W -3.00 0.04 0.00", "W -1.39 -2.75 0.00", "W -1.32 2.87 0.00", "W 1.90 -2.73 0.00", "W 3.57 0.16 0.00", "W 2.00 2.91 0.00"], "next_states_found": [{"higher_by_eV": {"HSE06": 0.11}, "net_spin_μB": 1, "structure": "One Ru lies 0.09 Å along the normal and 0.38 Å sideways from a site of W, with 6 S at 2.29 (×2), 2.39, 2.42, 2.51 and 2.74 Å and 6 W at 2.94, 2.99, 3.13, 3.28, 3.60 and 3.67 Å."}, {"higher_by_eV": {"HSE06": 0.23}, "net_spin_μB": 1, "structure": "One Ru lies 0.24 Å along the normal and 0.40 Å sideways from a site of W, with 5 S at 2.28, 2.33 (×2), 2.40 and 2.45 Å and 5 W at 2.92, 2.99, 3.11, 3.44 and 3.49 Å. From it, that site's other neighbours are 1 S at 3.25 Å."}]}], "lowest_neutral_shapes_of_the_search": [{"method": "r²SCAN+rVV10, roughly, in the small cell", "above_the_lowest_eV": 0.0, "net_spin_μB": 0, "structure": "One Ru lies 0.27 Å sideways from a site of W, with 6 S at 2.33 (×2) and 2.42 (×4) Å and 6 W at 3.04 (×2), 3.22 (×2) and 3.56 (×2) Å."}, {"method": "r²SCAN+rVV10, roughly, in the small cell", "above_the_lowest_eV": 0.28, "net_spin_μB": 2, "structure": "One Ru lies 0.11 Å along the normal and 0.22 Å sideways from a site of W, with 6 S at 2.31, 2.34, 2.40 (×2), 2.56 and 2.68 Å and 6 W at 3.07, 3.09, 3.19, 3.27, 3.45 and 3.49 Å."}, {"method": "r²SCAN+rVV10, roughly, in the small cell", "above_the_lowest_eV": 0.37, "net_spin_μB": 0, "structure": "One Ru lies 0.24 Å along the normal and 0.24 Å sideways from a site of W, with 5 S at 2.32 (×2), 2.36 and 2.40 (×2) Å and 6 W at 3.06 (×2), 3.25 (×2) and 3.47 (×2) Å. From it, that site's other neighbours are 1 S at 3.17 Å."}], "run_times": ["r²SCAN+rVV10 single point in our DFT code (48 atoms): 14 s on 4 vCPUs (AMD EPYC).", "r²SCAN+rVV10 rough relaxations of the search, up to eight in turn, in our DFT code, 20 runs (48 atoms): 38 to 1,296 s each on 4 vCPUs (AMD EPYC 9755).", "relaxations with a learned potential, and not DFT (48 atoms): 10 s on one shared H100.", "r²SCAN+rVV10 single point in our DFT code, 7 runs (108 atoms): 24 to 127 s each on 16 vCPUs (AMD EPYC, AMD EPYC 9755, Intel Xeon 6975P-C).", "r²SCAN+rVV10 relaxation in our DFT code, 14 runs (108 atoms): 74 to 540 s each on 16 vCPUs (AMD EPYC 9755, Intel Xeon 6975P-C).", "HSE06 single point in our DFT code (108 atoms): 12 s on one H200.", "HSE06 relaxation in our DFT code, 18 runs (108 atoms): 10 to 90 s each on one H100.", "HSE06 search for a lower electronic state in our DFT code, 6 runs (108 atoms): 30 to 64 s each on one H100.", "r²SCAN+rVV10 search for a lower electronic state in our DFT code, 6 runs (108 atoms): 354 to 901 s each on 16 vCPUs (AMD EPYC 9755).", "screened hybrid single point in our DFT code (108 atoms): 218 s on 32 vCPUs (AMD EPYC).", "screened hybrid single point with a search for a lower electronic state in our DFT code, 5 runs (108 atoms): 33 to 93 s each on one H100.", "rev-vdW-DF2 single point in our DFT code (108 atoms): 20 s on 16 vCPUs (AMD EPYC).", "rev-vdW-DF2 relaxation with a search for a lower electronic state in our DFT code, 5 runs (108 atoms): 86 to 438 s each on 16 vCPUs (AMD EPYC 9755).", "r²SCAN+rVV10 spin–orbit single point in our DFT code (108 atoms): 127 s on 32 vCPUs (Intel Xeon).", "r²SCAN+rVV10 spin–orbit single point with a search for a lower electronic state in our DFT code, 5 runs (108 atoms): 18 to 51 s each on one H100."]}